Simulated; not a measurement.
{"formula": "La2FePtSi4", "space_group": "Amm2", "property": "magnetic moments under pressure", "method": {"name": "r²SCAN, from cells of slightly less and more volume with the shape and atoms relaxed, at 0 K", "program": "dft", "known_error": "In our tests of r²SCAN on three strongly magnetic metals, the net moment's fall with pressure was within 12% of the measured one in two of them, but three times too small in YFe₂, and in 29 crystals whose d ln m/d ln V was 1 or more, another meta-GGA found no magnetic order in half, and typically differed by a factor of two in the rest."}, "notes": ["The values leave out spin–orbit coupling.", "The remaining notes are on the crystal's structure and ground state.", "r²SCAN puts the magnetic metals Cr, Fe and Co too low in energy beside many of their compounds, so one that has been made can seem unstable, most of all where that element is among its competing phases.", "r²SCAN can give a metal moments that are too large, or that the real one lacks, and can choose the wrong order."], "structure": {"cell": {"a": 4.167, "b": 4.296, "c": 17.055}, "sites": [["La", "2a", 0, 0, 0], ["La", "2b", 0.5, 0, 0.2063], ["Fe", "2a", 0, 0, 0.3521], ["Pt", "2b", 0.5, 0, 0.8536], ["Si", "2a", 0, 0, 0.6382], ["Si", "2a", 0, 0, 0.7836], ["Si", "2b", 0.5, 0, 0.4208], ["Si", "2b", 0.5, 0, 0.5661]], "relaxed_in": "r²SCAN", "starting_structure": "a calculated one from the Open Quantum Materials Database"}, "values": {"log_moment_slope_with_log_volume": 1.14, "hydrostatic_bulk_modulus_GPa": 107}, "ground_state": {"method": "r²SCAN", "program": "dft", "energy_above_hull_meV_per_atom": 88, "magnetic_order": "antiferromagnetic"}, "notes_on_the_results": {"notes": ["With 2% less and more volume (steps of 0.02 in ln V), and the shape and atoms relaxed, in the same magnetic order, the pressure changes by +2.23 and −2.04 GPa, which is a bulk modulus of 107 GPa. Each 1% of volume changes a by 0.37%, b by 0.35% and c by 0.28%.", "The integral of the spin density's size, which is 0.37 μB per atom, changes by −2.40% when squeezed and by +2.15% when stretched, so d ln m/d ln V is 1.14."]}, "run_times": {"this_property": ["r²SCAN relaxation in a fixed cell, 7 runs (16 atoms, 288 k-points, spin-polarised): from 2.5 min (2 steps) to 5.2 min (4 steps) on 16 vCPUs (Intel Xeon), summing to 26 min."]}}